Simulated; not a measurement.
{"series": "Core levels after adsorption of substituted benzenes on bare Ir(111)", "what_changes": "the substituent", "about": "These values are gathered from the members' own records, and the series may have further members that aren't given here. A pair of members is compared in the methods that have both. The methods disagree on it if two put it in opposite orders, each by more than any stated margin, and it's otherwise too close to tell if one is within that margin. Signs are counted likewise. A percentage is null where the mean size is within the margin. Agreement between methods doesn't show that they're right.", "quantities": [{"quantity": "C 1s binding energy from the Fermi level, in eV", "methods_and_checks": ["Plane-wave PAW DFT in VASP 6.6.1, as the difference of total energies with and without a core hole, corrected on a surface for the hole's periodic images. Each functional takes the same structure, which r²SCAN+rVV10 in our DFT code relaxed, mostly from a learned potential's proposal. Each element's binding energies are tied to one measured line, so the functionals' agreement on their size shows little, and it's their changes between members that test them. The runs have a frozen core, and on our test molecules r²SCAN's 2p shifts of Al, Si, P and S were on average 6 to 7% larger than all-electron PySCF's, by up to 0.6 eV, and some metals' were off by as large a share or more. A small shift whose initial- and final-state parts nearly cancel can be off by a larger one. A member with unlike atoms of an element gives the sort that its note names. Unless the quantity names an element, that atom can be of another element from one member to the next, as the one that binds comes first. Outside metals each face has its own zero, its vacuum level, so a change of binding energy between faces includes that of their potentials, and spectra wouldn't show it as it stands. Members can differ in their site and coverage, and their own records have the known errors."], "members": [{"member": "C6H6", "note": "1s of C in C6H6, bonded to H and 2 C, and to Ir of the surface; its sort is unchecked against measurements", "r²SCAN": 284.25, "RPBE": 284.27, "PBEsol": 284.36}, {"member": "aniline", "note": "1s of C in aniline, bonded to 2 C and N, and to Ir of the surface; its sort is unchecked against measurements", "r²SCAN": 285.75, "RPBE": 285.74, "PBEsol": 285.87}], "agreement": {"margin": 0.1, "all methods": {"on_each_member's_sign": {"agree": 2, "disagree": 0}, "on_each_pair's_order": {"agree": 1, "disagree": 0}}, "RPBE against r²SCAN": {"on_each_member's_sign": {"agree": 2, "disagree": 0}, "on_each_pair's_order": {"agree": 1, "disagree": 0}, "mean_difference": 0.005, "mean_absolute_difference_as_percent_of_the_mean_size": 0.0, "mean_absolute_difference_in_changes_between_members_as_percent_of_their_mean_size": 2.0}, "PBEsol against r²SCAN": {"on_each_member's_sign": {"agree": 2, "disagree": 0}, "on_each_pair's_order": {"agree": 1, "disagree": 0}, "mean_difference": 0.115, "mean_absolute_difference_as_percent_of_the_mean_size": 0.0, "mean_absolute_difference_in_changes_between_members_as_percent_of_their_mean_size": 0.7}}}, {"quantity": "shift of the named atom's line from the free molecule's, in eV", "methods_and_checks": ["Plane-wave PAW DFT in VASP 6.6.1, as the difference of total energies with and without a core hole, corrected on a surface for the hole's periodic images. Each functional takes the same structure, which r²SCAN+rVV10 in our DFT code relaxed, mostly from a learned potential's proposal. Each element's binding energies are tied to one measured line, so the functionals' agreement on their size shows little, and it's their changes between members that test them. The runs have a frozen core, and on our test molecules r²SCAN's 2p shifts of Al, Si, P and S were on average 6 to 7% larger than all-electron PySCF's, by up to 0.6 eV, and some metals' were off by as large a share or more. A small shift whose initial- and final-state parts nearly cancel can be off by a larger one. A member with unlike atoms of an element gives the sort that its note names. Unless the quantity names an element, that atom can be of another element from one member to the next, as the one that binds comes first. Outside metals each face has its own zero, its vacuum level, so a change of binding energy between faces includes that of their potentials, and spectra wouldn't show it as it stands. Members can differ in their site and coverage, and their own records have the known errors."], "members": [{"member": "C6H6", "note": "1s of C in C6H6, bonded to H and 2 C, and to Ir of the surface; counted from free C6H6's C bonded to H and 2 C; its sort is unchecked against measurements", "r²SCAN": -0.51, "RPBE": -0.6, "PBEsol": -0.41}, {"member": "aniline", "note": "1s of N in aniline, bonded to 2 H and C, and to Ir of the surface; counted from free aniline's N bonded to 2 H and C; its sort is unchecked against measurements", "r²SCAN": 0.6, "RPBE": 0.47, "PBEsol": 0.68}], "agreement": {"margin": 0.1, "all methods": {"on_each_member's_sign": {"agree": 2, "disagree": 0}, "on_each_pair's_order": {"agree": 1, "disagree": 0}}, "RPBE against r²SCAN": {"on_each_member's_sign": {"agree": 2, "disagree": 0}, "on_each_pair's_order": {"agree": 1, "disagree": 0}, "mean_difference": -0.11, "mean_absolute_difference_as_percent_of_the_mean_size": 19.8, "mean_absolute_difference_in_changes_between_members_as_percent_of_their_mean_size": 3.6}, "PBEsol against r²SCAN": {"on_each_member's_sign": {"agree": 2, "disagree": 0}, "on_each_pair's_order": {"agree": 1, "disagree": 0}, "mean_difference": 0.09, "mean_absolute_difference_as_percent_of_the_mean_size": 16.2, "mean_absolute_difference_in_changes_between_members_as_percent_of_their_mean_size": 1.8}}}, {"quantity": "shift from the substrate's own line, of a surface atom that the species has changed, in eV", "methods_and_checks": ["Plane-wave PAW DFT in VASP 6.6.1, as the difference of total energies with and without a core hole, corrected on a surface for the hole's periodic images. Each functional takes the same structure, which r²SCAN+rVV10 in our DFT code relaxed, mostly from a learned potential's proposal. Each element's binding energies are tied to one measured line, so the functionals' agreement on their size shows little, and it's their changes between members that test them. The runs have a frozen core, and on our test molecules r²SCAN's 2p shifts of Al, Si, P and S were on average 6 to 7% larger than all-electron PySCF's, by up to 0.6 eV, and some metals' were off by as large a share or more. A small shift whose initial- and final-state parts nearly cancel can be off by a larger one. A member with unlike atoms of an element gives the sort that its note names. Unless the quantity names an element, that atom can be of another element from one member to the next, as the one that binds comes first. Outside metals each face has its own zero, its vacuum level, so a change of binding energy between faces includes that of their potentials, and spectra wouldn't show it as it stands. Members can differ in their site and coverage, and their own records have the known errors."], "members": [{"member": "C6H6", "note": "4f7/2 of surface Ir bonded to 9 Ir, and to C of the species; its sort is unchecked against measurements", "r²SCAN": -0.4, "RPBE": -0.39, "PBEsol": -0.38}, {"member": "aniline", "note": "4f7/2 of surface Ir bonded to 9 Ir, and to 2 C of the species; its sort is unchecked against measurements", "r²SCAN": -0.16, "RPBE": -0.15, "PBEsol": -0.16}], "agreement": {"margin": 0.1, "all methods": {"on_each_member's_sign": {"agree": 2, "disagree": 0}, "on_each_pair's_order": {"agree": 1, "disagree": 0}}, "RPBE against r²SCAN": {"on_each_member's_sign": {"agree": 2, "disagree": 0}, "on_each_pair's_order": {"agree": 1, "disagree": 0}, "mean_difference": 0.01, "mean_absolute_difference_as_percent_of_the_mean_size": 3.6, "mean_absolute_difference_in_changes_between_members_as_percent_of_their_mean_size": 0.0}, "PBEsol against r²SCAN": {"on_each_member's_sign": {"agree": 2, "disagree": 0}, "on_each_pair's_order": {"agree": 1, "disagree": 0}, "mean_difference": 0.01, "mean_absolute_difference_as_percent_of_the_mean_size": 3.6, "mean_absolute_difference_in_changes_between_members_as_percent_of_their_mean_size": 8.3}}}]}